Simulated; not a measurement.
{"formula": "Rb3KAg2H6", "space_group": "P-3m1", "property": "relaxed structure and formation energy", "method": {"name": "r²SCAN", "program": "dft", "known_error": "On compounds other than oxides and halides in our tests, it missed measured formation enthalpies by 0.06 eV per atom and volumes by 1.6% on average. Its competing phases and elements may have used any of our builds. Put on one zero, their energies agreed within 0.13 meV per atom in nine of ten, but about one magnetic run in fifty ended in another state."}, "notes": ["The hull is built from a list of measured and predicted phases of these elements, in the same method. Most of those were relaxed by a learned potential and then loosely by DFT, which in a few left the potential's cell as it was.", "In our tests the cohesive energies of 22 transition metals missed by 0.4 eV per atom on average, and a compound carries its elements' errors in proportion.", "The formation energy leaves out zero-point energy, which matters with so much hydrogen.", "A label such as Rb1 counts that element's sites, in the structure's order.", "The formation energy is relative to bcc Rb, bcc K, fcc Ag and H₂ molecules.", "Our list of phases has no other structure of this formula, so none was compared.", "The gap in r²SCAN is typically 20 to 30% too narrow, by our tests."], "structure": {"cell": {"a": 6.498, "c": 7.563}, "sites": [["Rb", "1a", 0, 0, 0], ["Rb", "2d", "1/3", "2/3", 0.2824], ["K", "1b", 0, 0, 0.5], ["Ag", "2d", "1/3", "2/3", 0.7386], ["H", "6i", 0.1767, 0.8233, 0.7341]], "relaxed_in": "r²SCAN", "before_relaxation": {"source": "a calculated one from the Alexandria database", "space_group": "P-3m1", "cell": {"a": 6.481, "c": 7.612}, "sites": [["Rb", "1a", 0, 0, 0], ["Rb", "2d", "1/3", "2/3", 0.2751], ["K", "1b", 0, 0, 0.5], ["Ag", "2d", "1/3", "2/3", 0.7402], ["H", "6i", 0.1748, 0.8252, 0.7365]]}}, "values": {"formation_energy_eV_per_atom": -0.162, "energy_above_hull_meV_per_atom": 19, "cohesive_energy_eV_per_atom": 2.07, "band_gap_eV": 2.53, "gap_is_direct": true, "least_direct_gap_eV": 2.53, "density_g_per_cm3": 3.11, "volume_Å3_per_atom": 23.05, "magnetic_order": "none", "dimensions_of_bonding": 3, "is_polar": false, "nearest_neighbours_Å": {"Ag–H": 1.76, "K–H": 2.66, "Rb–H": 2.83}, "neighbours": {"Rb1": "6 H at 2.83 Å", "Rb2": "9 H (6 at 3.25 and 3 at 3.84 Å) and 4 Ag (1 at 3.45 and 3 at 3.75 Å)", "K": "6 H at 2.66 Å [KH₆ octahedron, angles 81 to 99°]", "Ag": "3 H at 1.76 Å [AgH₃ trigonal plane]", "H": "1 Ag at 1.76 Å, 1 K at 2.66 Å and 4 Rb (1 at 2.83, 2 at 3.25 and 1 at 3.84 Å)"}, "shortest_distances_of_other_pairs_Å": {"Rb–K": 3.78}, "lowest_mixture_of_other_formulas": [{"formula": "RbH", "space_group": "Fm-3m", "share_of_atoms": 0.5, "formation_energy_eV_per_atom": -0.257, "structure_is_from": "the Materials Project"}, {"formula": "K2AgH3", "space_group": "Cmce", "share_of_atoms": 0.25, "formation_energy_eV_per_atom": -0.209, "structure_is_by_analogy": true}, {"formula": "Ag", "share_of_atoms": 0.125}, {"formula": "H2", "share_of_atoms": 0.125}], "energy_above_that_mixture_meV_per_atom": 19}, "notes_on_the_results": {"notes": ["DFT reaches this structure both by itself and after a learned potential has taken the relaxation's first steps. No distortion of lower symmetry was looked for, except any that an order of spins or orbitals brings, so the crystal may be unstable against one.", "No moments survive from a start with parallel spins.", "The band gap is direct, at Γ."]}, "run_times": {"relaxation_and_ground_state": ["The learned potential PET-MAD, first guess at the structure, which DFT may not use (12 atoms): 11 s on 4 vCPUs (AMD EPYC).", "r²SCAN single point, 3 runs (12 atoms): from 11 s (36 k-points, spin-polarised) to 13 s (144 k-points) on 4 vCPUs (Intel Xeon), summing to 35 s.", "r²SCAN relaxation, 2 runs (12 atoms): 7 s (3×3×3 k-mesh, 4 steps) and 10 s (36 k-points, 7 steps) on 4 vCPUs (Intel Xeon).", "r²SCAN single point with band energies, 2 runs (12 atoms, 36 k-points): 6 s (bands at 8 k-points) and 15 s (bands at 54 k-points) on 4 vCPUs (Intel Xeon).", "Together these used 5.6 vCPU-minutes."]}}